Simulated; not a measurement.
{"film": "amorphous In–Zn oxide (In:Zn = 1:3)", "defect": "one added O", "series": "Added O atoms in amorphous In–Zn oxide (In:Zn = 1:3), from site to site", "method": "Plane-wave PAW DFT in our DFT code, at the one k-point (¼, ¼, ¼) and at the film's own fixed lattice. r²SCAN found the structures, with the middle of a smooth cutoff at 330 eV in the searches and then at 540 eV. HSE06, DD-PBE0 and HISS are single points at those structures, at 510 eV. DD-PBE0 has 1/ε∞ = 0.252 of exact exchange, by the film's calculated ε∞, and HISS is a double range-separated hybrid. An even number of electrons was relaxed without spin, and then tested for a lower magnetic state in r²SCAN, but in the hybrids only at a peroxide's saddles with a narrow gap. \"HSE06, relaxed\" is no single point, but has each structure converged again in HSE06. At each charge DFT relaxed starting structures about the site. Where a first round of those gave a form of the wanted sort, with an even number of electrons, a learned potential proposed more. The lowest form of that sort was taken, which needn't be the lowest in the cell. Where hops were searched, it then settled, step by step, into any lower minimum that it reaches with its charge kept, either over less than 0.2 eV or, if that minimum is no hop away, by a way no higher than its lowest hop. The film wasn't annealed about it. At −2 the added O is an oxide ion like the rest, and is taken to be the one that is left over when all O are matched to the perfect film's sites by the least movement. At 0 two O are bonded, as a peroxide. The first starts lay within about 3.5 Å of the chosen O, and were followed wherever they relaxed to. The charge −1, which has one hole within 4.2 Å of the added O, was searched from their forms. A single hole counts as trapped if two atoms have at least 0.45 of its spin in r²SCAN, by Hirshfeld's moments. r²SCAN tends to spread a hole, and to distort the film too little about it. It may find none where a hybrid would, and the hybrids' single points may bind one too weakly. That, or a missed form, would make the correlation energy U too low. So a hole was also relaxed in HSE06 directly, with the metals pushed back from one O near the defect, and the spin set there. It began from r²SCAN's lowest minimum, or from the form with no hole, and r²SCAN's starts may include its result. In \"HSE06, relaxed\", levels and comparisons between sites take the lower of the two forms, unless that hole went over 4.2 Å away. Where it's over 0.1 eV the lower, those comparisons leave out the other methods' values that involve this charge, as a film's means always do. They leave out those values in every method where HSE06's hole didn't stay at the defect, and r²SCAN's lies over 0.2 eV above one that spread or went elsewhere. A formation energy has the Fermi level at the same method's conduction edge, counts O from ½O₂ at rest, and has Kumagai and Oba's correction for a charge's images. A level (q/q′) is the Fermi level at which those charges' lowest forms tie. Unless they say otherwise, levels are counted from the same method's conduction edge in the perfect cell, with its atoms at rest, so a positive one is in the band. The valence edge is that cell's highest filled level, and a level under it means that the holes would rather be in the band. Two charges' forms may lie at different places, and what is calculated from both then includes the energy of that move. The edges are from a 2×2×2 mesh through Γ. Electrons that spread over more than a quarter of the atoms are the band's, and give no value. Atoms' charges and spins, lengths and harmonic wavenumbers are r²SCAN's, the last with all but the defect's own atoms held. A free energy adds the ideal gases, those atoms' modes and an O₂'s spin states, less the chosen O's three modes for each O of the film that those atoms include or replace, and no other change in the film's vibrations or edges. To see whether the glass itself had relaxed, each of r²SCAN's forms was undone and relaxed, which can miss a gain. A form one hop away wasn't, and may include one. It's the end of a hop that was recorded, and others may end lower. In, Ga and Zn count as bonded to O, F or N within 2.65, 2.35 and 2.5 Å, and to Cl within 0.35 more. Two anions are bonded within 2.1 Å, or 2.3 with Cl. A metal's count of O leaves out an added O₂. Its bond to O is broken or made if it passes that length by 0.15 Å on both sides. Coordinates are in Å from the middle of the defect's anions, or from the O that has most of a lone hole, as are a form's distances to the chosen site and to other forms. The film's change leaves out any atom that is added or taken out, with its bonds.", "film's_making": "The film is modelled by 7 cubic, periodic and stoichiometric cells of 153 atoms, with no surface and no hydrogen of their own. A learned potential cooled each from a melt, at 30 K/ps from 1,900 to 700 K, at no pressure. Most compositions were cooled more slowly, but those like this one then tend to crystallise. 3 more of this film's cells were dropped for beginning to crystallise. r²SCAN relaxed the cells to zero pressure, though a cube keeps a shear stress of about 1 GPa, and aged them: it put a vacancy (neutral, and +2) or a proton at each O, or a hydride beside each metal atom, relaxed, undid that and relaxed again, and kept any form that was over 0.04 eV lower with no O–O or metal–metal bond. A wider search can still find lower ones. A sputtered or ALD film isn't made so, and its structure may differ.", "known_errors": "At 30 sites of ten such defects in three compositions, r²SCAN's search was repeated with up to twice the starts and other random shakes. Of their 55 forms, 51 kept their energy within 0.05 eV. The other four differed by 0.3 to 0.5 eV (20 to 35% of r²SCAN's mean gap), two each way, so a search can miss a lower form. In cells four times as large, relaxed again in r²SCAN at the lower cutoff and with no new search, 55 formation energies moved by 0.13 eV, and 39 levels by 0.12 (root mean squares; both about 9% of that gap). Those of charged added O, of two holes and of two trapped electrons moved by up to 0.5. At the same structures, 16 r²SCAN levels differed in VASP by 0.04 eV, and 47 formation energies by 0.08 (root mean squares; 3 and 6% of that gap). From each method's conduction edge, 27 two-electron levels of added O, and of N, F or Cl in an O's place, lay on average 0.60 eV higher in r²SCAN than in the RPA with G₀W₀'s edge, and 0.42 higher in HSE06 (20 and 14% of G₀W₀'s gap). DD-PBE0's and HISS's differed from the RPA's by 2 and 4% of it (root mean squares).", "lab_check": "No energy or level of this defect in an amorphous film was compared with a measurement, so those and their trends with composition are unchecked. We found no sound measured energy of a peroxide of In, Ga or Zn. In crystals, the enthalpies of making Li₂O₂, SrO₂ and BaO₂ from their metals' oxides and O₂ were compared with measured ones, at 298 K and with r²SCAN's harmonic modes. HSE06's were too high by 0.29 eV for each added O (a root mean square; 49% of their size), which misses our bar of 0.2 eV, DD-PBE0's by 49%, HISS's by 41% and r²SCAN's by 27%. HSE06's changes between metals were off by 17% of the measured changes, within our bar of 50%. HSE06's gap of amorphous InGaZnO₄ is 21% under measured ones, and DD-PBE0's and HISS's are 8 to 9% over.", "cell": {"atoms": "In18 Zn54 O81", "side_Å": 12.46, "film's_density_g/cm³": 6.03}, "site": "cell 6, site 146, an O that was chosen at random, apart from its cell's others", "cell's_gap_eV": {"r²SCAN": 0.94, "HSE06": 2.08, "DD-PBE0": 2.78, "HISS": 2.96, "HSE06, relaxed": 2.11}, "calculated_static_permittivity_in_the_correction": 13.3, "charges": [{"charge": "0", "starting_structures": "45", "it_is": "a peroxide ion", "bonds": ["O–O at 1.492 Å"], "its_anions": [{"atom": "O", "its_metals_(and_how_many_O_each_has)": "Zn at 1.98 Å (4 O), In at 2.13 Å (6 O)", "Bader_charge_e": -0.7}, {"atom": "O", "its_metals_(and_how_many_O_each_has)": "Zn at 1.95 Å (4 O), Zn at 2.16 Å (4 O), Zn at 2.19 Å (4 O)", "Bader_charge_e": -0.72}], "from_the_chosen_site_Å": 0.42, "film's_change": {"furthest_move": "O by 0.51 Å", "move_over_0.5_Å": "1 O", "bonds_broken": "1 Zn–O"}, "atoms_within_3.5_Å_xyz": "O -0.17 -0.44 -0.58; O 0.17 0.44 0.58; Zn 0.74 2.03 -0.40; Zn -1.60 0.18 -1.80; In 0.46 -2.37 0.06; Zn -1.59 1.51 1.22; Zn 0.65 -0.23 2.60; O -2.23 1.64 -0.61; O 0.44 -2.07 2.16; O 2.48 -1.66 -0.65; Zn 3.11 0.09 -0.11; O 2.57 1.81 -0.83; O -0.35 3.01 1.20; O -2.43 0.15 2.17; O -1.94 -2.64 0.82", "its_own_atoms'_wavenumbers_cm⁻¹": [847, 531, 463, 291, 234, 183], "formation_energy_eV": {"r²SCAN": 0.74, "HSE06": 0.93, "DD-PBE0": 0.92, "HISS": 0.87, "HSE06, relaxed": 0.91}, "to_add_for_a_free_energy_eV": {"against": "0.2 bar of O₂"}}, {"charge": "−1", "starting_structures": "9, of which 8 spread the hole over many atoms", "its_anions": [{"atom": "O", "its_metals_(and_how_many_O_each_has)": "Zn at 1.93 Å (4 O), Zn at 1.95 Å (4 O), Zn at 2.02 Å (4 O)", "Bader_charge_e": -1.01, "spin": 0.5}], "atoms_with_at_least_0.1_of_the_hole's_spin": [{"atom": "O", "its_metals_(and_how_many_O_each_has)": "Zn at 1.93 Å (4 O), Zn at 1.95 Å (4 O), Zn at 2.02 Å (4 O)", "Bader_charge_e": -1.01, "spin": 0.5, "is_the_defect's_own_atom": true}, {"atom": "O", "its_metals_(and_how_many_O_each_has)": "Zn at 1.89 Å (4 O), Zn at 1.93 Å (4 O), In at 2.14 Å (6 O)", "Bader_charge_e": -1.1, "spin": 0.31, "from_the_first_Å": 2.48, "is_the_defect's_own_atom": false}], "from_the_chosen_site_Å": 1.9, "film's_change": {"furthest_move": "O by 1.34 Å", "move_over_0.5_Å": "2 O", "bonds_broken": "2 Zn–O", "bonds_made": "1 Zn–O"}, "atoms_within_3.5_Å_xyz": "O 0.00 0.00 0.00; Zn 0.31 -1.19 1.49; Zn 0.36 0.36 -1.88; Zn -1.94 0.55 0.16; O -0.42 -1.40 -2.01; O -0.51 0.26 2.70; O -1.46 2.43 0.47; Zn -0.36 2.13 2.04; O 2.25 0.65 -1.96; O -2.78 -0.88 1.09; O -2.66 0.51 -1.65; Zn 2.82 -1.02 -1.15; O 3.12 -0.40 0.68; O 0.08 -3.05 1.05; Zn -0.36 3.16 -0.92; O -0.24 2.06 -2.70; In 0.05 -3.26 -1.06", "formation_energy_eV": {"r²SCAN": -0.01, "HSE06": 0.31, "DD-PBE0": -0.01, "HISS": -0.07, "HSE06, relaxed": 0.26}, "of_which_the_images'_correction_in_r²SCAN_eV": 0.12, "the_hole_as_it_relaxed_in_HSE06_directly,_with_that_method's_lengths_and_spins": {"its_anions": [{"atom": "O", "its_metals_(and_how_many_O_each_has)": "Zn at 1.96 Å (4 O), Zn at 1.98 Å (4 O), Zn at 2.04 Å (4 O)", "spin": 0.62}], "atoms_with_at_least_0.1_of_the_hole's_spin": [{"atom": "O", "its_metals_(and_how_many_O_each_has)": "Zn at 1.96 Å (4 O), Zn at 1.98 Å (4 O), Zn at 2.04 Å (4 O)", "spin": 0.62, "is_the_defect's_own_atom": true}, {"atom": "O", "its_metals_(and_how_many_O_each_has)": "Zn at 1.90 Å (4 O), Zn at 1.94 Å (4 O), In at 2.12 Å (6 O)", "spin": 0.29, "from_the_first_Å": 2.36, "is_the_defect's_own_atom": false}], "from_the_chosen_site_Å": 1.8, "from_the_other_charges'_forms_Å": {"0": 1.5, "−2": 3.1}, "film's_change": {"furthest_move": "O by 1.27 Å", "move_over_0.5_Å": "2 O", "bonds_broken": "2 Zn–O"}, "formation_energy_eV": {"HSE06, relaxed": 0.26}}}, {"charge": "−2", "starting_structures": "39", "it_is": "an oxide ion", "its_anions": [{"atom": "O", "its_metals_(and_how_many_O_each_has)": "Zn at 1.93 Å (4 O), Zn at 1.98 Å (5 O), Zn at 2.00 Å (4 O), Zn at 2.12 Å (5 O)", "Bader_charge_e": -1.27}], "from_the_chosen_site_Å": 4.18, "film's_change": {"furthest_move": "O by 1.36 Å", "move_over_0.5_Å": "3 O and 1 Zn", "bonds_broken": "2 Zn–O", "bonds_made": "1 Zn–O"}, "atoms_within_3.5_Å_xyz": "O 0.00 0.00 0.00; Zn 1.22 0.63 -1.36; Zn 1.27 -0.51 1.43; Zn -0.26 -1.96 -0.30; Zn -1.33 0.92 1.36; O 1.78 -2.08 -0.18; O 0.21 0.95 2.58; O -2.16 1.98 -0.12; O -1.06 -2.02 -2.08; O -2.36 -0.68 1.97; O 0.71 2.51 -1.82; Zn -0.60 -0.58 -3.22; Zn -0.72 3.27 -0.57; O 1.03 -2.27 2.35; O 1.36 -0.49 -3.12; O 3.05 1.29 -1.05", "its_own_atoms'_wavenumbers_cm⁻¹": [486, 448, 392], "formation_energy_eV": {"r²SCAN": -0.52, "HSE06": -0.6, "DD-PBE0": -1.23, "HISS": -1.41, "HSE06, relaxed": -0.65}, "of_which_the_images'_correction_in_r²SCAN_eV": 0.47, "to_add_for_a_free_energy_eV": {"against": "0.2 bar of O₂", "100 °C": 0.39}}], "between_the_charges'_forms_in_r²SCAN_Å": {"0 and −1": 1.6, "0 and −2": 4.1, "−1 and −2": 3.0}, "levels_from_the_conduction_edge_eV": {"(0/−2)": {"r²SCAN": -0.63, "HSE06": -0.76, "DD-PBE0": -1.08, "HISS": -1.14, "HSE06, relaxed": -0.78}, "(0/−1)": {"r²SCAN": -0.75, "HSE06": -0.62, "DD-PBE0": -0.93, "HISS": -0.94, "HSE06, relaxed": -0.65}, "(−1/−2)": {"r²SCAN": -0.51, "HSE06": -0.91, "DD-PBE0": -1.22, "HISS": -1.34, "HSE06, relaxed": -0.91}}, "those_levels_over_the_valence_edge_eV": {"(0/−2)": {"r²SCAN": 0.31, "HSE06": 1.32, "DD-PBE0": 1.71, "HISS": 1.82, "HSE06, relaxed": 1.33}, "(0/−1)": {"r²SCAN": 0.19, "HSE06": 1.46, "DD-PBE0": 1.85, "HISS": 2.02, "HSE06, relaxed": 1.46}, "(−1/−2)": {"r²SCAN": 0.44, "HSE06": 1.17, "DD-PBE0": 1.56, "HISS": 1.62, "HSE06, relaxed": 1.2}}, "correlation_energy_U,_the_second_electron's_level_less_the_first's_eV": {"r²SCAN": 0.25, "HSE06": -0.29, "DD-PBE0": -0.3, "HISS": -0.4, "HSE06, relaxed": -0.26}, "stablest_of_these_charges_at_the_conduction_edge,_before_any_hop": {"r²SCAN": "−2", "HSE06": "−2", "DD-PBE0": "−2", "HISS": "−2", "HSE06, relaxed": "−2"}, "those_methods_agree_on_it": true, "note_on_the_runs": "A run of rough relaxations has up to four, with the time of all and the steps of the longest.", "run_times": ["rough r²SCAN relaxations of a search, in our DFT code, 35 runs (153 to 154 atoms): 111 to 1,255 s each on 4 vCPUs (AMD EPYC, Intel Xeon).", "relaxations with a learned potential, and not DFT, 2 runs (154 atoms): 6 s each on one shared H100.", "r²SCAN relaxation and single point, in our DFT code, 4 runs (153 to 154 atoms): 160 to 705 s each on 8 vCPUs (AMD EPYC, Intel Xeon).", "single points in HSE06, DD-PBE0, HISS, with the search for lower states, in our DFT code, 3 runs (154 atoms): 34 to 128 s each on one H100.", "HSE06 relaxation and single point, in our DFT code, 4 runs (154 atoms): 19 to 55 s each on one H100.", "r²SCAN force constants by finite differences, in our DFT code, 3 runs (153 to 154 atoms): 210 to 284 s each on 8 vCPUs (AMD EPYC, Intel Xeon).", "the molecule O₂ in each method, in our DFT code (2 atoms): 72 s on one H200.", "rough r²SCAN relaxations of a search, in our DFT code (153 atoms): 47 s on 8 vCPUs (AMD EPYC).", "single points in HSE06, DD-PBE0, HISS, with the search for lower states, in our DFT code (153 atoms): 36 s on one H200.", "HSE06 relaxation and single point, in our DFT code (153 atoms): 17 s on one H200.", "single points in r²SCAN, HSE06, DD-PBE0, HISS, with the search for lower states, in our DFT code (153 atoms): 91 s on one H200.", "single points in HSE06, with the search for lower states, in our DFT code (153 atoms): 29 s on one H200."]}